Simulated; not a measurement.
{"formula": "MnPt2", "space_group": "I4_1/amd", "property": "phonon-limited electrical resistivity", "method": {"name": "Harmonic phonons and their coupling to each spin's electrons by linear response in PBEsol, without spin–orbit coupling, and then the Boltzmann equation with the spins held in the ground state's order, whose result our own script scales to the converged plasma energies", "program": "dft", "known_error": "It leaves out magnons and disorder of the spins, and in our tests it gave 0.24 to 0.79 times the measured resistivities of seven magnets that are ordered at 300 K, and Fe's current a polarisation of 21%, against 77% measured in a film (arXiv:2412.20531)."}, "notes": ["Its metals are perfectly ordered here, and a real alloy of them may not be. The resistivity is the ordered model's. Scattering by disorder is left out, and can far outweigh the phonons', so the disordered alloy's may be many times higher.", "The mesh of phonons stands for a supercell 12 Å wide.", "The resistivity that is given without an axis is the inverse of the conductivity's mean over directions, any mean free path is a mean too, and each plasma energy a root mean square.", "Magnons and disorder of the spins are left out. They add to the resistivity and mix the two spins' currents, the more so the nearer the ordering temperature is, which isn't calculated here. Spin–orbit coupling, which mixes the spins, is left out too, and may matter with Pt.", "A magnet's phonons are interpolated plainly, with no correction from the mesh for the Fermi surface, which can put λ a fifth or more off.", "These numbers are for spins that are held in order, which can itself make directions differ. If the real crystal orders only below 300 K, or not at all, then at 300 K its current isn't polarised, and any disordered moments may scatter more than the phonons do.", "It's in PBEsol since we don't run r²SCAN's linear response on magnets.", "The remaining notes are on the crystal's structure and ground state.", "r²SCAN can give a metal moments that are too large, or that the real one lacks, and can choose the wrong order.", "r²SCAN's large moments on Mn made several metals' volumes over 5% too large in our tests."], "caution": "Some of these results are doubtful; see the notes after them.", "values": {"resistivity_300K_microohm_cm": 20, "resistivity_by_axis_300K_microohm_cm": {"a": 15, "c": 46}, "current_weighted_mean_free_path_300K_nm": 13, "size_of_the_currents_spin_polarisation_percent": 0, "carriers_by_spin": {"each": {"plasma_energy_eV": 2.2, "states_at_fermi_level_per_eV_per_atom": 0.21, "electron_phonon_coupling_lambda": 0.16, "transport_electron_phonon_coupling": 0.16}}}, "structure": {"origin_choice": 2, "cell": {"a": 3.897, "c": 23.581}, "sites": [["Mn", "8e", 0, 0.25, 0.2933], ["Pt", "8e", 0, 0.25, 0.1235], ["Pt", "8e", 0, 0.25, 0.7901]], "relaxed_in": "r²SCAN", "starting_structure": "a calculated one from the Alexandria database"}, "ground_state": {"method": "r²SCAN", "program": "dft", "energy_above_hull_meV_per_atom": 1, "magnetic_order": "antiferromagnetic"}, "notes_on_the_results": {"notes": ["The values aren't for the structure given, but for the one to which it relaxes again in PBEsol, where its volume is 3.8% smaller. The moments within its atoms' spheres are 11% below the ground state's.", "The two spins conduct alike along every direction, so the current isn't polarised.", "Any mean free path isn't scaled to the converged plasma energies, and its convergence wasn't checked. With an eighth of the points on the mesh for the Fermi surface, the resistivity differs by up to 5%. For any spin that carries much of the current, the full mesh's density of states is within 3% of the converged one. The phonons' own mesh wasn't refined. The phonons were calculated directly at none of the wavevectors that would double the primitive cell, so an instability there could be missed."]}, "run_times": {"this_property": ["PBEsol single point, 2 runs (12 atoms, spin-polarised): 14 s (49 k-points) and 82 s (675 k-points) on 4 vCPUs (Intel Xeon).", "PBEsol relaxation (12 atoms, 200 k-points, spin-polarised, 6 steps): 9 s on 16 vCPUs (AMD EPYC).", "PBEsol DFPT electron–phonon coupling with its ground state and Boltzmann resistivity (12 atoms, 243 k-points, 9-point q-mesh, 4,608-point fine k- and q-mesh, spin-polarised): 5.6 h on 60 vCPUs (Intel Xeon).", "Together these used 335 vCPU-hours."]}}